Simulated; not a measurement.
{"formula": "C17H19NO2", "space_group": "P2_1", "property": "spin–orbit splittings at the band edges", "method": {"name": "r²SCAN with spin–orbit coupling", "program": "dft", "known_error": "In our tests on 11 semiconductors with no atom heavier than tellurium, r²SCAN's split-off energies were typically 5% under the measured ones (in Carrier and Wei, arXiv:cond-mat/0403409), while its gaps are usually too narrow, and its spin splittings have had only one test against measurement (Sakano et al., arXiv:1205.3005)."}, "notes": ["The bands, and so the gap, were made self-consistent with spin–orbit coupling, with no atom moved.", "Coordinates of k are in the reciprocal axes of the conventional cell.", "The remaining notes are on the crystal's structure and ground state.", "In a crystal of molecules, the gap in r²SCAN+rVV10 was typically 35 to 45% narrower than by G₀W₀ in our tests."], "values": {"r²SCAN_gap_without_the_coupling_eV": 3.06, "r²SCAN_gap_with_the_coupling_eV": 3.06, "valence_top_at": "zone-boundary point k = (0.5, 0, −0.5)", "conduction_bottom_at": "zone-boundary point k = (0.5, 0, 0)", "valence_spin_splitting_meV": 0, "valence_spin_splitting_coefficient_α_eV_Å": "under 0.05", "conduction_spin_splitting_meV": 0, "conduction_spin_splitting_coefficient_α_eV_Å": "under 0.05"}, "structure": {"cell": {"a": 5.878, "b": 18.05, "c": 6.15, "beta": 95.27}, "sites": [["C", "2a", -0.0055, 0, 0.475], ["C", "2a", 0.0076, 0.0812, 0.1754], ["C", "2a", 0.0142, 0.6619, 0.1507], ["C", "2a", 0.091, 0.7422, 0.503], ["C", "2a", 0.1175, 0.609, 0.0261], ["C", "2a", 0.1338, 0.6882, 0.3417], ["C", "2a", 0.1613, 0.8522, 0.8813], ["C", "2a", 0.2773, 0.7428, 0.6563], ["C", "2a", 0.3199, 0.7838, 0.8661], ["C", "2a", 0.3401, 0.5827, 0.0898], ["C", "2a", 0.3287, 0.9154, 0.9456], ["C", "2a", 0.3541, 0.6581, 0.4063], ["C", "2a", 0.4035, 0.3355, 0.8428], ["C", "2a", 0.4378, 0.3178, 0.0885], ["C", "2a", 0.4289, 0.901, 0.1819], ["C", "2a", 0.4591, 0.6061, 0.2814], ["C", "2a", 0.4696, 0.3956, 0.1865], ["H", "2a", -0.0091, 0.0426, 0.6003], ["H", "2a", 0.0613, 0.2753, 0.4928], ["H", "2a", 0.0375, 0.8442, 1.0008], ["H", "2a", 0.1113, 0.4533, 0.486], ["H", "2a", 0.0671, 0.8633, 0.7234], ["H", "2a", 0.1558, 0.1818, 0.9032], ["H", "2a", 0.1699, 0.9825, 0.4611], ["H", "2a", 0.2273, 0.3527, 0.7967], ["H", "2a", 0.2547, 0.9705, 0.9189], ["H", "2a", 0.2942, 0.7445, 0.9968], ["H", "2a", 0.3017, 0.2843, 0.1475], ["H", "2a", 0.2945, 0.886, 0.2853], ["H", "2a", 0.3205, 0.4311, 0.149], ["H", "2a", 0.4181, 0.5441, -0.015], ["H", "2a", 0.3714, 0.0857, 0.6667], ["H", "2a", 0.4206, 0.1752, 0.3141], ["H", "2a", 0.4397, 0.2877, 0.742], ["H", "2a", 0.4823, 0.4497, 0.7472], ["H", "2a", 0.4842, 0.8953, 0.6371], ["O", "2a", 0.1073, 0.5276, 0.7298], ["O", "2a", 0.1958, 0.1021, 0.2516], ["N", "2a", 0.4344, 0.6916, 0.5962]], "relaxed_in": "r²SCAN+rVV10", "starting_structure": "a measured one from the Crystallography Open Database"}, "ground_state": {"method": "r²SCAN+rVV10", "program": "dft", "energy_above_hull_meV_per_atom": 139, "magnetic_order": "none"}, "notes_on_the_results": {"notes": ["Without the coupling, neither edge is a threefold level that lies clear of the other bands, so no split-off energy is given.", "Spins at the valence edge: the band's two branches lie within 1 meV of each other. Near the zone-boundary point k = (0.5, 0, −0.5) they have no splitting that is linear in k, or one with a coefficient under 0.05 eV Å.", "Spins at the conduction edge: the band's two branches lie within 1 meV of each other. Near the zone-boundary point k = (0.5, 0, 0) they have no splitting that is linear in k, or one with a coefficient under 0.05 eV Å."]}, "run_times": {"this_property": ["r²SCAN single point, 2 runs (78 atoms): 22 s (16 k-points) and 49 s (72 k-points) on 16 vCPUs (Intel Xeon).", "r²SCAN single point with band energies, 2 runs (78 atoms, 16 k-points): 20 s (bands at 44 k-points) and 76 s (bands at 64 k-points) on 16 vCPUs.", "r²SCAN+SOC single point with band energies (78 atoms, 16 k-points, with a search for the band edges over many further k-points): 4.6 min on 16 vCPUs (Intel Xeon).", "Together these used 2.0 vCPU-hours."]}}